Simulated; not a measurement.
{"formula": "C16H16ClNO4", "space_group": "Cc", "property": "refractive index and optical absorption", "method": {"name": "r²SCAN+rVV10 by independent particles, moved to HSE06's gap, without excitons, local fields, phonons or spin–orbit coupling", "program": "dft", "known_error": "In our tests on three crystals of molecules or rare-gas atoms the refractive index was 6 to 9% too high, partly because their relaxed cells are denser than the measured ones."}, "notes": ["Local fields, which are strong in a molecule or a molecular ion, would lower the index most along its bonds, and can halve the birefringence, though they hardly changed a carbonate's.", "The onsets rest on HSE06's gap, which is too narrow in such crystals, and leave out excitons, which lower a real edge and so take back much of that error, or reverse it. In our two tests, that gap lay 0.3 and 0.4 eV above the measured edge of absorption.", "Coordinates of k are in the reciprocal axes of the conventional cell.", "The remaining notes are on the crystal's structure and ground state.", "In a crystal of molecules, the gap in r²SCAN+rVV10 was typically 35 to 45% narrower than by G₀W₀ in our tests."], "values": {"refractive_index_at_long_wavelengths": 1.75, "electronic_permittivity": 3.06, "refractive_index_at_589_nm": 1.81, "refractive_index_at_589_nm_by_polarisation": {"at 13° from a": 1.63, "at 34° from c": 1.84, "along b": 1.95}, "birefringence_at_long_wavelengths": 0.264, "birefringence_at_589_nm": 0.319, "abbe_number": 16, "onset_of_direct_absorption_at_1_per_μm_eV": 3.98, "onset_above_band_gap_eV": 0.01, "onset_of_direct_absorption_at_10_per_μm_eV": 3.98, "direct_absorption_at_589_nm_per_μm": 0, "efficiency_of_an_ideal_solar_cell_0.5_μm_thick_by_direct_absorption_percent": 0.0}, "structure": {"cell": {"a": 9.145, "b": 25.448, "c": 6.933, "beta": 111.34}, "sites": [["C", "4a", 0, 0.0474, 0], ["C", "4a", -0.0075, 0.3973, 0.7584], ["C", "4a", -0.0087, 0.3526, 0.8731], ["C", "4a", 0.0536, 0.1504, 0.1468], ["C", "4a", 0.0496, 0.2449, 0.0765], ["C", "4a", 0.0852, 0.1075, 0.2801], ["C", "4a", 0.0858, 0.201, 0.2282], ["C", "4a", 0.1329, 0.4238, 0.7943], ["C", "4a", 0.131, 0.334, 0.0208], ["C", "4a", 0.1445, 0.1156, 0.4947], ["C", "4a", 0.1478, 0.2095, 0.4417], ["C", "4a", 0.1762, 0.1665, 0.5753], ["C", "4a", 0.272, 0.4064, 0.9435], ["C", "4a", 0.2709, 0.3612, 0.0545], ["C", "4a", 0.3137, 0.0479, 0.6662], ["C", "4a", 0.2986, 0.2194, 0.869], ["H", "4a", 0.0083, 0.1453, -0.019], ["H", "4a", 0.0742, 0.0647, 0.9237], ["H", "4a", 0.1709, 0.249, 0.5027], ["H", "4a", 0.2418, 0.2839, 0.2629], ["H", "4a", 0.209, 0.25, 0.8272], ["H", "4a", 0.3142, 0.0137, 0.7605], ["H", "4a", 0.3244, 0.0356, 0.5214], ["H", "4a", 0.3469, 0.2144, 0.0363], ["H", "4a", 0.3802, 0.4276, 0.9711], ["H", "4a", 0.3798, 0.3461, 0.1657], ["H", "4a", 0.4111, 0.074, 0.7502], ["H", "4a", 0.3921, 0.2303, 0.8142], ["H", "4a", 0.3808, 0.437, 0.4321], ["H", "4a", 0.3844, 0.0889, 0.1412], ["H", "4a", 0.3821, 0.1676, 0.3474], ["H", "4a", 0.4986, 0.495, 0.4822], ["O", "4a", 0.0632, 0.0568, 0.2185], ["O", "4a", 0.1664, 0.0741, 0.6263], ["O", "4a", 0.2336, 0.1698, 0.7843], ["O", "4a", 0.4478, 0.2594, 0.4016], ["N", "4a", 0.1378, 0.2891, 0.1421], ["Cl", "4a", 0.1372, 0.4792, 0.6494]], "relaxed_in": "r²SCAN+rVV10", "starting_structure": "a measured one from the Crystallography Open Database"}, "ground_state": {"method": "r²SCAN+rVV10", "program": "dft", "energy_above_hull_meV_per_atom": 265, "magnetic_order": "none"}, "notes_on_the_results": {"notes": ["Every transition is moved up by 0.78 eV, which makes the least direct gap 3.98 eV, as in HSE06. That is also its band gap, to within 0.02 eV.", "The transition across r²SCAN+rVV10's least direct gap, at a point near k = (0.44, 0, −0.56), is allowed: its Kane energy 2|p|²/m is 1.43 eV, as a mean over polarisations. That is summed over the 2 transitions within about 0.03 eV of the lowest. Another strong transition lies only 0.13 eV higher, and isn't counted.", "The polarisations' onsets lie close together: their spread, from where one reaches 1 per μm to where all do, is 0.04 eV.", "Up to 11 eV, the mean ε₂, smoothed by 0.1 eV, has peaks of 5.2 at 4.1 eV, 4.0 at 6.0 eV, 1.4 at 6.7 eV and 0.82 at 8.8 eV."]}, "run_times": {"this_property": ["HSE06 single point with band energies (76 atoms, 6 k-points, bands at 8 k-points): 2.2 min on 16 vCPUs (Intel Xeon).", "r²SCAN+rVV10 single point with independent-particle optics (76 atoms, 24 k-points, 298 bands, k·p interpolation between the k-points): 38 s on 16 vCPUs (AMD EPYC).", "r²SCAN+rVV10 single point with independent-particle optics (76 atoms, 24 k-points, 1 k-point for the optics, 106 empty bands): 93 s on 16 vCPUs (Intel Xeon).", "Together these used 71 vCPU-minutes."]}}